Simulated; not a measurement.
{"formula": "MoPd3Cu2", "space_group": "P4/mmm", "property": "electric field gradients and quadrupole couplings", "method": {"name": "r²SCAN", "program": "our DFT code", "known_error": "In our tests on 74 crystals, 83 quadrupole couplings of various elements lay typically 10% from the measured ones, and within 25% four times in five, though small ones can be far off."}, "notes": ["The gradients are for atoms at rest. Vzz is the tensor's principal value of largest size. A coupling is the size of eQVzz/h, for the isotope's tabulated quadrupole moment Q (Stone, IAEA, INDC(NDS)-0833, 2021). A site's number counts its element's sites in the structure's order."], "caution": "Some of these results are doubtful; see the notes after them.", "structure": {"cell": {"a": 2.761, "c": 10.872}, "sites": [["Mo", "1a", 0, 0, 0], ["Pd", "1d", 0.5, 0.5, 0.5], ["Pd", "2h", 0.5, 0.5, 0.178], ["Cu", "2g", 0, 0, 0.3421]], "relaxed_in": "r²SCAN", "starting_structure": "a calculated one from the Alexandria database"}, "values": {"sites": {"Mo": {"Vzz_1e21_V_per_m2": -0.01}, "Pd1": {"Vzz_1e21_V_per_m2": 1.83, "asymmetry": 0.0, "isotope": "105Pd", "quadrupole_coupling_size_MHz": 29.2, "highest_NQR_line_MHz": 8.75}, "Pd2": {"Vzz_1e21_V_per_m2": 1.74, "asymmetry": 0.0, "isotope": "105Pd", "quadrupole_coupling_size_MHz": 27.7, "highest_NQR_line_MHz": 8.31}, "Cu": {"Vzz_1e21_V_per_m2": 0.24, "asymmetry": 0.0, "Vzz_axis": "along c", "isotope": "63Cu", "quadrupole_coupling_size_MHz": 1.27, "highest_NQR_line_MHz": 0.636}}}, "ground_state": {"method": "r²SCAN", "program": "our DFT code", "energy_above_hull_meV_per_atom": 21, "magnetic_order": "none"}, "notes_on_the_results": {"notes": ["By Löwdin's projections, Cu's d orbitals hold 9.77 electrons, and dxy + dx²−y² − (dxz + dyz)/2 − dz² is +0.01, with z along the axis of Vzz. These counts move charge from anions to cations, so they compare only between sites with like neighbours, and to about 0.03 electron. A positive imbalance makes Vzz more positive, but uneven p orbitals, which aren't counted, often outweigh it.", "The gradient at Pd1 and Pd2 is what is left of large parts that cancel. In our repeats of gradients over 0.3 × 10²¹ V/m² that passed our other checks, our DFT code's and VASP's sizes differed by over a quarter at 3 of 36 sites of Pd and 12 of 55 of Pt.", "At Mo, Pd1 and Pd2, a coarser mesh of k-points may change the gradient by up to a quarter, or by 0.04 × 10²¹ V/m² where it is small.", "At Mo the asymmetry comes out as 0.00, and 95Mo's coupling and highest NQR line as 0.0042 and 0.0013 MHz. Only Vzz is given as a value, and it shows only that the gradient is near zero, since in a metal so small a one may be mostly the k-mesh's noise."]}, "run_times": {"this_property": ["Our DFT code, r²SCAN single point with electric field gradients (6 atoms, 4,840 k-points): 16 s on 16 vCPUs (AMD EPYC).", "Our DFT code, r²SCAN single point with electric field gradients (6 atoms, 2,312 k-points): 20 s on 4 vCPUs (AMD EPYC).", "Our DFT code, r²SCAN single point (6 atoms, 1,014 k-points): 23 s on 4 vCPUs (AMD EPYC).", "Together these used 7.1 vCPU-minutes."]}}